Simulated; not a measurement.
{"fragment": "Al(C2H5)3", "formula": "AlC6H15", "face": "RuAl(100)", "about": "Part of a network of reactions for the thermal atomic layer deposition of RuAl on itself. The slab was cut from the crystal at rev-vdW-DF2's lattice (a = 2.993 Å), and is 8.8 Å thick, with its lowest 57% of atoms held and Al outermost. In rev-vdW-DF2 it had the lowest surface energy of 8 endings of 5 low-index faces that aren't polar, each in its smallest cell, at chemical potentials midway between those of the film's equilibria with its two neighbouring solids. In rev-vdW-DF2's tests of this slab with Cl, CO and an adatom, a finer k-mesh than the energies' moved an energy of adsorption by up to 0.02 eV (0.9%), a wider cell (where the site was the same) by 0.02 eV (0.9%), and more held layers by 0.02 eV (1.2%), where the percentages are of those energies' mean size.", "method": "Plane-wave PAW DFT. rev-vdW-DF2 made the structures and vibrations, from starts that learned potentials proposed, and r²SCAN+rVV10, optB88-vdW and RPBE are single points on those structures. optB88-vdW is close kin to rev-vdW-DF2, so their agreement shows little, and RPBE has no dispersion, so it binds large fragments too weakly. A star marks what is adsorbed. Each fragment is alone in its cell on a clean face, where a film that grows is crowded and rough. Energies are electronic, with no zero-point energy unless they say so. The slab is Al48Ru36, with its lowest 48 atoms held, in a cell of 1.07 nm² by 27.5 Å, with a dipole correction. Its k-mesh is 2×2 shifted for structures and 3×3 for energies, which are extrapolated from a Gaussian smearing of 0.2 eV. Each energy had a search for lower electronic states. rev-vdW-DF2's also tested for a magnet, and the other methods have spin only where it found one. Free molecules and solids were relaxed in rev-vdW-DF2 too, in cells and meshes of their own, and each method has one cutoff for them and the slab. Atoms count as bonded within 1.22 times the sum of their covalent radii plus 0.1 Å, and hollows of different stacking aren't told apart. Wavenumbers are with the slab held still, so by the reduced mass the stretch of a bond to one of its atoms is too low, by up to about half where that atom is much the lighter.", "search": "The learned potential PET-MAD relaxed 112 starts, which were made by bringing the free molecule down onto the face, and as that could put its centre on the slab, 72 more that were docked. It then tried 96 changes to the lowest. Another learned potential relaxed 144 more starts. DFT relaxed 5 of the proposed structures.", "known_errors": ["Against 9 binding energies of H, O and small molecules on Ru, Rh and Ir, derived from measurements, the mean absolute error was 0.33 eV (29% of the mean size) in rev-vdW-DF2, 0.49 (43%) in r²SCAN+rVV10, 0.33 (29%) in optB88-vdW and 0.29 (25%) in RPBE. In rev-vdW-DF2, all of them were too strong. RPBE's error is mostly that of NH₃ and two alkanes, which it binds too weakly or not at all. In rev-vdW-DF2, 7 differences between them of over 0.2 eV (0.61 on average) were 25% off, and 100% had the right sign. So rev-vdW-DF2 missed our pass mark (0.2 eV and 25%, with differences under 50% off and 85% right in sign). Trends between faces are barely tested. No measured case had a halogen, a precursor or a large ligand, or was on Mo or a compound.", "In all 26 whole reactions that were checked against tabulated enthalpies (of metal halides, carbonyls and RuO₄), all four methods put the way from the gaseous precursor to the film too far uphill, by a mean 1.6 to 1.9 eV a molecule (47% to 57% of the mean size). Their spread doesn't show this error, and how it's shared among the steps is unknown.", "A random 75 early fragments were searched again, about three times as hard and from another seed. In rev-vdW-DF2 that found a state over 0.1 eV lower (3% of a mean formation energy) in 6 of them, by at most 0.8 eV. The larger ones among them had had about 50 to 65 starts on PET-MAD, where later ones have 112."], "adsorption_energy_eV": {"reaction": "Al(C2H5)3(g) → Al(C2H5)3*", "rev-vdW-DF2": -1.69, "r²SCAN+rVV10": -1.89, "optB88-vdW": -1.69, "RPBE": -0.3, "range": "1.59 eV, 114% of their mean size (0.20 eV without RPBE)", "signs": "agree"}, "formation_energy_eV": {"reaction": "Al(solid) + 6 CH4(g) → Al(C2H5)3* + 4.5 H2(g)", "rev-vdW-DF2": 2.72, "r²SCAN+rVV10": 2.99, "optB88-vdW": 2.51, "RPBE": 4.66, "range": "2.15 eV, 67% of their mean size (0.48 eV without RPBE)", "signs": "agree"}, "desorption": {"about": "Whole, by detailed balance with an ideal gas, assuming that every collision sticks with no barrier, on 15 sites a nm². It may react sooner. The adsorbate's atoms vibrate harmonically on a rigid slab, with imaginary modes and those under 50 cm⁻¹ raised to that, which understates the entropy of what is loosely bound.", "°C": [200, 300, 400], "rev-vdW-DF2_zero_point_change_on_adsorbing_eV": 0.01, "free_energy_of_adsorption_at_10_Pa_eV": {"rev-vdW-DF2": [-0.17, 0.14, 0.44], "r²SCAN+rVV10": [-0.38, -0.07, 0.24], "optB88-vdW": [-0.18, 0.13, 0.44]}, "log10_rate_constant_per_s": {"rev-vdW-DF2": [2.0, 5.0, 7.1], "r²SCAN+rVV10": [-0.1, 3.2, 5.6], "optB88-vdW": [2.0, 5.0, 7.1], "range": [2.1, 1.8, 1.5]}, "unbound_at_this_structure_or_too_weakly_bound_for_a_rate_in": ["RPBE"]}, "in_rev-vdW-DF2": {"bonded": "Al to 4 Al and 1 Ru; C to 1 Al (×2)", "bonds_to_the_slab_Å": {"Al1–Al(s)": [2.59, 2.59, 2.99, 2.99], "Al1–Ru(s)": [2.63], "C2–Al(s)": [2.26], "C16–Al(s)": [2.27]}, "own_bonds_Å": {"Al1–C2": 2.2, "C2–C5": 1.54, "Al1–C9": 2.0, "C9–C12": 1.53, "Al1–C16": 2.19, "C16–C19": 1.54}, "bader_charge_e": -0.41, "bader_charges_e": {"Al1": 2.06, "C2": -0.8, "C5": 0.03, "C9": -0.63, "C12": 0.03, "C16": -0.8, "C19": 0.03}, "work_function_eV": {"clean": 3.36, "with_it": 3.24}, "d_band_centre_of_the_bonded_atoms_when_clean_eV": -1.24, "largest_move_of_a_slab_atom_Å": 0.38, "wavenumbers_cm-1": "41 69 81 104 115 121 135 149 163 174 188 193 215 231 240 270 292 324 373 398 414 491 562 574 872 886 895 935 941 953 981 982 989 1151 1169 1176 1179 1209 1215 1355 1356 1357 1363 1375 1380 1411 1415 1433 1434 1447 1457 2867 2887 2888 2890 2894 2897 2902 2921 2923 2949 2953 2973 2976 2977 2991", "poses_and_their_eV_above_it_on_the_structures_mesh": [["Al to 4 Al and 1 Ru; C to 1 Al (×2)", 0.0], ["Al to 4 Al and 1 Ru; C to 1 Al (×2)", 0.02]], "structure_Å": "Al1 0.00 0.00 1.73; C2 0.70 -1.96 2.44; H3 0.02 -1.67 3.27; H4 0.35 -3.00 2.26; C5 2.13 -2.02 3.01; H6 2.76 -2.73 2.44; H7 2.15 -2.34 4.06; H8 2.65 -1.05 2.94; C9 0.85 1.21 3.09; H10 1.93 1.26 2.87; H11 0.50 2.24 2.89; C12 0.64 0.87 4.57; H13 1.04 -0.12 4.82; H14 -0.43 0.87 4.84; H15 1.14 1.60 5.24; C16 -2.06 -0.09 2.46; H17 -2.91 -0.78 2.23; H18 -1.57 -0.66 3.27; C19 -2.62 1.22 3.04; H20 -2.98 1.09 4.07; H21 -3.47 1.59 2.45; H22 -1.88 2.03 3.04; Ru(s) 0.14 0.22 -0.88; Al(s) -0.28 2.42 0.00; Al(s) 2.34 0.68 0.00; Al(s) -2.07 -0.19 0.18; Al(s) 0.62 -1.99 0.19"}, "run_times": ["a search for a fragment's poses with the learned potential PET-MAD (106 atoms): 1,202 s on 16 vCPUs (AMD EPYC).", "relaxations with a learned potential, and not DFT (106 atoms): 48 s on one shared H100.", "rev-vdW-DF2 relaxation of a slab, 6 runs (84 to 106 atoms): 28 to 257 s each on 16 vCPUs (AMD EPYC).", "rev-vdW-DF2 single point on a slab, with a search for lower electronic states, 3 runs (84 to 106 atoms): 16 to 330 s each on 16 vCPUs (AMD EPYC).", "r²SCAN+rVV10 single point on a slab, with a search for lower electronic states, 2 runs (84 to 106 atoms): 105 to 129 s each on 16 vCPUs (AMD EPYC).", "optB88-vdW single point on a slab, with a search for lower electronic states, 2 runs (84 to 106 atoms): 30 to 53 s each on 16 vCPUs (AMD EPYC).", "RPBE single point on a slab, with a search for lower electronic states, 2 runs (84 to 106 atoms): 25 to 52 s each on 16 vCPUs (AMD EPYC).", "rev-vdW-DF2 force constants of an adsorbate by finite differences in the DFT code, 4 runs (106 atoms): 390 to 683 s each on 16 vCPUs (AMD EPYC)."]}